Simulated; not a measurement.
{"formula": "Ba3SbBO3", "space_group": "P6_3/mmc", "property": "band gap", "method": {"name": "HSE06, without phonons or spin–orbit coupling, but for the values that name the coupling", "program": "dft", "known_error": "In our tests on 150 semiconductors to which it gave 1 to 4 eV, HSE06 missed the measured gap by 0.3 eV on average, and was up to about 1 eV too narrow in ionic ones."}, "notes": ["The change that spin–orbit coupling makes to the gap is from HSE06 made self-consistent with it.", "In our tests on 16 gaps under 4 eV, HSE06 with the coupling was 0.2 eV narrower than measured on average, and it can be 1 eV narrower in an ionic crystal."], "structure": {"cell": {"a": 5.571, "c": 14.535}, "sites": [["Ba", "2b", 0, 0, 0.25], ["Ba", "4f", "1/3", "2/3", 0.6094], ["Sb", "2a", 0, 0, 0], ["B", "2c", "1/3", "2/3", 0.25], ["O", "6h", 0.4774, 0.9548, 0.25]], "relaxed_in": "r²SCAN+rVV10", "starting_structure": "a calculated one, made by putting other elements into a structure from the Materials Project or the Crystallography Open Database and relaxing it with the learned potential PET-OMat"}, "values": {"band_gap_eV": 2.35, "gap_type": "indirect", "valence_top_at": "K", "conduction_bottom_at": "Γ", "least_direct_gap_eV": 2.43, "least_direct_gap_at": "M", "band_gap_with_spin_orbit_eV": 2.29, "least_direct_gap_with_spin_orbit_eV": 2.34}, "ground_state": {"method": "r²SCAN+rVV10", "program": "dft", "energy_above_hull_meV_per_atom": 0, "band_gap_eV": 1.89, "band_gap_with_spin_orbit_eV": 1.85, "magnetic_order": "none"}, "run_times": {"this_property": ["HSE06 single point with band energies, 2 runs (16 atoms): 16 s (32 k-points, bands at 2 k-points) and 20 s (18 k-points, bands at 1 k-point) on 16 vCPUs (AMD EPYC).", "HSE06+SOC single point with band energies (16 atoms, 18 k-points, bands at 1 k-point): 1.7 min on 32 vCPUs (AMD EPYC).", "Together these used 64 vCPU-minutes."]}}